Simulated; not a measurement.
{"formula": "K3TlCo2F9", "space_group": "P-3m1", "property": "magnetic ground state among collinear orders", "method": {"name": "r²SCAN+U (U = 2.3 eV on Co)", "program": "dft", "known_error": "On oxides and halides with a U in our tests, it told rightly whether a magnet has a net moment or is an antiferromagnet in 158 of 184, missed measured ordered moments by 0.3 μB on average, and gave an order to 10 of 11 that really have none. Its competing phases and elements may have used any of our builds. Put on one zero, their energies agreed within 0.13 meV per atom in nine of ten, but about one magnetic run in fifty ended in another state."}, "notes": ["The moments are spins alone, and a site's is that within a sphere whose radius is about 0.4 of its atom's shortest bond.", "A label such as F2 counts that element's sites, in the structure's order.", "The values with spin–orbit coupling rest on a further run, with no atom moved and the spins started along c. All the others leave it out.", "In our tests on five chlorides and bromides, the gap in r²SCAN with a U was up to 1.5 eV too narrow. We have tested no fluoride, whose gap may be several eV too narrow."], "caution": "Some of these results are doubtful; see the notes after them.", "structure": {"cell": {"a": 5.903, "c": 7.696}, "sites": [["K", "1a", 0, 0, 0], ["K", "2d", "1/3", "2/3", 0.2919], ["Tl", "1b", 0, 0, 0.5], ["Co", "2d", "1/3", "2/3", 0.8494], ["F", "3e", 0.5, 0, 0], ["F", "6i", 0.1732, 0.8268, 0.7018]], "relaxed_in": "r²SCAN+U (U = 2.3 eV on Co)", "starting_structure": "a calculated one from the Alexandria database"}, "values": {"magnetic_order": "antiferromagnetic", "kind_of_order_is_decided_in_this_method": false, "net_moment_μB_per_formula_unit": 0.0, "site_moments_μB": {"Tl": [0.19, -0.19], "Co": [2.57, -2.57], "F2": [0.04, -0.04]}, "with_spin_orbit": {"sizes_of_spin_moments_μB": {"Tl": 0.19, "Co": 2.57}}, "without_it_on_the_same_k_points": {"sizes_of_spin_moments_μB": {"Tl": 0.19, "Co": 2.57}}, "list_of_orders": [{"order": "the ground state's order (spins opposed in all of the Co–Co pairs at 4.12 Å and none at 6.37 Å)", "energy_meV_per_magnetic_atom": -21}, {"order": "parallel spins", "energy_meV_per_magnetic_atom": 0}, {"order": "spins opposed in 2/3 of the Co–Co pairs at 4.12 Å and 2/3 at 6.37 Å", "energy_meV_per_magnetic_atom": 21}, {"order": "spins opposed in 1/3 of the Co–Co pairs at 4.12 Å and 2/3 at 6.37 Å", "energy_meV_per_magnetic_atom": 29}]}, "ground_state": {"method": "r²SCAN+U", "program": "dft", "energy_above_hull_meV_per_atom": 81}, "notes_on_the_results": {"notes": ["By their coarse meshes of k-points, the list's energies can be several meV off.", "The magnetic order is undecided, since a last start reached a state below the one that is given, and no other orders were tried there. Spins are opposed in all of the Co–Co pairs at 4.12 Å and in none at 5.90 Å. The spins form (001) layers 2.3 to 5.4 Å apart, two up and two down. The pairs that F bridges at over 140° are Co–F–Co at 4.12 Å (180°), all opposed.", "This is the lowest state, but for one that is told of below, found from 11 collinear starts. The list's distances and energies, per Co, are from rougher runs with fewer k-points, on the structure relaxed from parallel spins. With the full k-points, and relaxed only where that promised a gain, this state lies 21 meV per Co below parallel spins. Relaxing this order promised next to no gain, so its structure is the one to which the parallel start relaxed. The list leaves out further states, from +65 up.", "Relaxed from bonds that are long and short in turn from ion to ion, which the starting structure's symmetry forbids, the crystal reaches a state with opposed spins that lies 28 meV per Co below the state that is given. That shifts atoms by up to 0.50 Å, and the gain includes any tilts or other moves that come with it. So it would distort, and the values are the undistorted crystal's.", "The electrons with a U may settle in several states, and this is the lowest that a search found in this cell.", "The ground state's band edges weren't searched for again with spin–orbit coupling, so its gap with that may be too wide."]}}